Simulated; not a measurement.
{"material": "amorphous Sc₂O₃", "defect": "electrons trapped by the film itself, singly and as a closed-shell pair", "method": "These results are calculated by density functional theory, in the hybrid HSE06 unless a key names another functional. The film is modelled by 6 periodic cells, with no surface, which were chosen from 11 for a low energy and a wide gap. First the learned potential PET-MAD-S 1.6 quenched them from the melt at about 300 K/ps, with springs to keep hot anions from pairing. r²SCAN then aged each by keeping whichever of over 100 local disturbances lowered it, and r²SCAN+rVV10 relaxed it to zero stress. Plain r²SCAN then relaxed its atoms once more. Each site is one cell, with the deepest trap that was found in it at each charge. A pair can lie elsewhere than a single carrier, or switch several bonds, so U needn't be one trap's. Our plane-wave PAW DFT code relaxed each charge at fixed volume and spin, first in r²SCAN (500 eV) from distorted starts and from the neighbouring charges' structures, and then in HSE06 (450 eV) from the best of those, at Γ. Spin–orbit coupling and zero-point motion are left out. Charged cells have Kumagai and Oba's correction, and vertical levels that of Gake et al., both in our own code, with the film's dielectric constants from perturbation theory in r²SCAN, at Γ in one to three of its cells.", "known_error": "In our tests, mostly on vacancies, H and main-group guests in oxides and nitrides, a site's thermodynamic level in HSE06 moved by 0.05 eV in VASP at the same structures (root mean square), by 0.2 in a cell four times as large, and by 0.2 with 60% more starts, which moved a mean of six sites by 0.1. Most hardly moved, and a few by 1 eV or more. Those starts moved HSE06's vertical levels by 0.4 eV, and formation energies in both HSE06 and r²SCAN by 0.2, apart from two sites in Si₃N₄. Where we compared them, HSE06's gaps of such cells lay from about 1.5 eV under measured ones (SiO₂ and AlN) to about 1 over (Nb₂O₅), so whether a level near an edge is in a real film's gap isn't settled.", "check_against_measurements": "In HSE06, eleven vertical levels in amorphous oxides were 0.9 eV from measured absorption, photoemission and detrapping energies (root mean square), which misses our bar of 0.6, though an absorption also has the attraction that these leave out. The error in a change was 1.2 eV, against 2.1 for predicting none. HSE06's thermodynamic levels in two silicate glasses failed against redox potentials in melts: under 80% of pairs were in order, and changes were worse than predicting none. A melt compensates each charge and these cells don't, and the errors follow the defect's charge, by about 1 eV for each unit.", "definitions": "A level is the Fermi level at which two relaxed charges are equal in energy, whatever barrier lies between them. A vertical level keeps the atoms of its first charge, and has no attraction between electron and hole. Each method's edges are its own highest filled and lowest empty levels of the same cell with nothing added. They can be tail states, and they and the film's own traps can lie on the miscoordinated atoms that a fast quench leaves. U is the level at which a charge gains an electron less that at which it loses one. A carrier counts as spread if under about half of it lies in a sphere of 15 atoms' volume. So small a cell can't hold a shallow, hydrogen-like state. A state with no unpaired electron is spin-restricted. Each method has its own state of each charge, which is the lowest that it found, except that one with a spread carrier has to be 0.7 eV lower to count. Charges that weren't tried can be lower, as the film itself can trap further carriers. A bond is any contact within 0.45 Å of the covalent radii's sum that no third atom bridges at over 80°. An atom's spin or share is that in its Voronoi cell.", "charges_tried": ["0", "−1", "−2"], "site": "5 of 6", "the_host_cells_atoms_by_number_of_bonds_in_r2scan": {"O": {"3": 8, "4": 53, "5": 2}, "Sc": {"5": 11, "6": 26, "7": 5}}, "structure_before_relaxing_made_from_the_r2scan_host": {"lattice_angstrom": [[10.518, -0.123, 0.108], [-0.118, 10.982, 0.083], [0.105, 0.084, 10.846]], "positions_angstrom": {"O1": [6.5, -0.03, 3.46], "O2": [6.84, 2.67, 5.05], "O3": [3.23, 4.29, 2.77], "O4": [3.95, -0.95, 3.33], "O5": [5.04, 7.86, 0.3], "O6": [5.99, 0.11, 6.39], "O7": [1.18, 1.28, 5.27], "O8": [9.23, 2.09, 10.16], "O9": [8.89, 8.97, 6.63], "O10": [5.4, 5.91, -1.46], "O11": [10.9, 10.58, 10.19], "O12": [6.25, -0.32, 0.74], "O13": [9.0, -0.37, 1.39], "O14": [6.27, 8.39, 5.98], "O15": [8.16, 3.49, 7.5], "O16": [5.26, 9.25, 8.31], "O17": [3.16, 1.71, 8.37], "O18": [5.86, 2.42, 2.44], "O19": [6.55, 3.13, 10.33], "O20": [8.63, 0.66, 7.03], "O21": [10.67, 5.75, 2.15], "O22": [0.53, 10.8, 7.45], "O23": [5.48, 3.18, 7.77], "O24": [0.5, 2.74, 8.07], "O25": [7.52, 6.22, 3.82], "O26": [0.6, 2.98, 2.21], "O27": [2.74, 4.35, 7.74], "O28": [1.46, 2.12, 10.8], "O29": [7.48, 7.95, 8.78], "O30": [11.72, 0.1, 1.99], "O31": [9.42, 0.78, 4.06], "O32": [5.35, 4.83, 4.64], "O33": [3.49, 9.95, 0.95], "O34": [5.79, 8.33, 3.07], "O35": [3.35, 1.62, 3.09], "O36": [3.02, 10.1, 9.26], "O37": [5.55, 5.5, 1.45], "O38": [8.7, 8.67, 3.5], "O39": [9.23, 3.96, 4.58], "O40": [8.34, 5.58, 9.3], "O41": [8.46, 2.61, 1.83], "O42": [0.13, 5.57, 7.64], "O43": [3.38, 10.1, 5.92], "O44": [1.27, 3.91, 5.24], "O45": [11.55, 6.57, 4.77], "O46": [8.19, 5.34, 1.13], "O47": [3.52, 7.18, 3.81], "O48": [-0.1, 8.02, 9.47], "O49": [8.73, 6.26, 6.18], "O50": [6.28, 5.56, 6.9], "O51": [2.6, 6.85, 1.38], "O52": [7.87, 8.06, 0.92], "O53": [2.52, 6.78, 9.68], "O54": [5.7, 11.73, 9.17], "O55": [8.25, 10.55, 9.48], "O56": [1.39, 8.05, 7.1], "O57": [3.48, 4.03, 10.62], "O58": [3.83, 2.79, 5.69], "O59": [3.76, 6.68, 6.73], "O60": [0.93, 9.63, 4.45], "O61": [-0.04, 8.36, 1.3], "O62": [3.76, 12.43, 0.53], "O63": [0.44, 4.79, 10.35], "Sc64": [4.93, 9.73, 10.27], "Sc65": [2.27, 8.16, 5.33], "Sc66": [4.77, 0.51, 2.03], "Sc67": [1.0, 6.9, 11.03], "Sc68": [4.08, 6.03, 10.86], "Sc69": [-0.15, 9.83, 2.69], "Sc70": [2.46, 0.13, 4.19], "Sc71": [1.27, 9.39, 8.56], "Sc72": [10.0, 0.84, 8.66], "Sc73": [1.88, 3.52, 9.44], "Sc74": [7.03, 6.83, 10.56], "Sc75": [2.06, 2.59, 6.62], "Sc76": [2.07, 5.88, 3.12], "Sc77": [4.53, 3.13, 3.89], "Sc78": [4.14, 10.96, 7.67], "Sc79": [3.9, 8.4, 2.1], "Sc80": [8.91, 6.89, 2.31], "Sc81": [9.2, 7.08, 8.05], "Sc82": [5.51, 6.31, 3.33], "Sc83": [9.27, 9.21, -0.13], "Sc84": [2.1, 6.3, 7.84], "Sc85": [7.44, 4.71, 5.33], "Sc86": [7.19, 9.55, 2.24], "Sc87": [7.39, 1.07, 10.39], "Sc88": [6.74, 4.52, 8.58], "Sc89": [9.63, 4.0, 8.81], "Sc90": [10.09, -0.31, 5.8], "Sc91": [7.99, 7.82, 5.19], "Sc92": [4.67, 2.43, 9.55], "Sc93": [5.48, 7.33, 7.62], "Sc94": [4.44, 4.57, 6.56], "Sc95": [2.24, 11.23, 10.89], "Sc96": [7.3, 9.84, 7.71], "Sc97": [10.63, 2.53, 4.25], "Sc98": [6.94, 1.9, 6.86], "Sc99": [2.62, 2.8, 1.51], "Sc100": [7.62, 1.66, 3.51], "Sc101": [6.74, 3.82, 1.28], "Sc102": [9.84, 4.16, 1.33], "Sc103": [5.27, 9.84, 4.9], "Sc104": [-0.06, 5.33, 5.59], "Sc105": [-0.33, 1.41, 0.99]}}, "gap_in_hse06_ev": 5.32, "gap_in_r2scan_ev": 4.04, "levels": [{"charges": "0/−1", "above_valence_edge_in_hse06_ev": 4.96, "below_conduction_edge_in_hse06_ev": 0.36, "above_valence_edge_in_r2scan_ev": 4.01}, {"charges": "−1/−2", "above_valence_edge_in_hse06_ev": 5.42, "below_conduction_edge_in_hse06_ev": -0.1, "above_valence_edge_in_r2scan_ev": 4.26, "notes_on_hse06": ["Here it lies above the conduction edge, so charge −2 is at best metastable."]}, {"charges": "0/−2", "above_valence_edge_in_hse06_ev": 5.19, "below_conduction_edge_in_hse06_ev": 0.13, "above_valence_edge_in_r2scan_ev": 4.14}], "vertical_levels": [{"from_charge": "−1", "to_charge": "0", "above_valence_edge_in_hse06_ev": 4.03, "below_conduction_edge_in_hse06_ev": 1.29}, {"from_charge": "−2", "to_charge": "−1", "above_valence_edge_in_hse06_ev": 4.9, "below_conduction_edge_in_hse06_ev": 0.42}], "u_by_charge_in_hse06_ev": {"−1": 0.46}, "states_in_hse06": [{"charge": "0", "unpaired_electrons": 0, "lowest_of_the_charges_tried_at_fermi_levels": "below 4.96 eV", "unpaired_electrons_tried_in_either_method": [0], "starts": {"HSE06": 1, "r²SCAN": 2}, "largest_force_ev_per_angstrom": 0.042}, {"charge": "−1", "unpaired_electrons": 1, "carriers": "bound", "lowest_of_the_charges_tried_at_fermi_levels": "above 4.96 eV", "correction_included_in_hse06_ev": 0.08, "atoms_with_most_spin": [{"atom": "Sc82", "spin": 0.31, "bonds": "O at 2.02, O at 2.06, O at 2.13, O at 2.14, O at 2.29 Å"}, {"atom": "Sc79", "spin": 0.29, "bonds": "O at 2.02, O at 2.12, O at 2.14, O at 2.14, O at 2.18, O at 2.26 Å"}], "other_minima": [{"uncorrected_energy_over_this_in_hse06_ev": 0.05, "unpaired_electrons": 1}], "unpaired_electrons_tried_in_either_method": [1], "starts": {"HSE06": 6, "r²SCAN": 11}, "largest_force_ev_per_angstrom": 0.01, "relaxed_positions_of_atoms_that_moved_over_0.15_angstrom": {"O37": [5.68, 5.48, 1.3]}}, {"charge": "−2", "unpaired_electrons": 0, "carriers": "bound", "correction_included_in_hse06_ev": 0.33, "trapped_pairs": [{"what": "a pair of electrons", "mainly_on": [{"atom": "Sc82", "share": 0.17, "bonds": "O at 2.02, O at 2.07, O at 2.16, O at 2.17, O at 2.27 Å"}, {"atom": "Sc79", "share": 0.16, "bonds": "O at 2.01, O at 2.10, O at 2.14, O at 2.17, O at 2.18, O at 2.24 Å"}, {"atom": "Sc68", "share": 0.14, "bonds": "O at 2.11, O at 2.14, O at 2.18, O at 2.19, O at 2.22, O at 2.23 Å"}]}], "unpaired_electrons_tried_in_either_method": [0], "starts": {"HSE06": 1, "r²SCAN": 16}, "largest_force_ev_per_angstrom": 0.021, "relaxed_positions_of_atoms_that_moved_over_0.15_angstrom": {"O3": [3.3, 4.41, 2.69], "O37": [5.72, 5.49, 1.25], "O51": [2.47, 7.03, 1.39], "Sc68": [4.09, 6.11, 11.03], "Sc70": [2.33, 0.19, 3.92]}}]}